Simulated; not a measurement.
{"formula": "Li3PS4", "space_group": "Pmn2_1", "property": "second-order optical susceptibility", "method": {"name": "r²SCAN perturbation theory to third order, for the electrons at low frequency with the ions held", "program": "The DFT code, with our own scripts for the figures over directions", "known_error": "In our tests on 17 crystals with gaps over 1.5 eV in r²SCAN, a main entry was typically 15% from the one measured with infrared light and at worst 3 times it, in NaNO₂, and small entries were far rougher."}, "notes": ["The response has local fields but no excitons, and keeps r²SCAN's own gap, which is about 3.3 eV on its k-mesh, though a mesh can miss the band edges.", "d is half of χ⁽²⁾, in Voigt's notation with x, y and z along a, b and c. Symmetry, and Kleinman's at low frequency, gives the entries that aren't listed, and all change sign in the inverted crystal.", "A powder's d is Kurtz and Perry's root mean square over orientations, which ignores phase matching. The largest d is a size, without its sign.", "Miller's ratio is the powder's d over the cube of the mean linear susceptibility.", "The remaining notes are on the crystal's structure and ground state.", "The gap in r²SCAN is typically 20 to 30% too narrow, by our tests."], "values": {"powder_d_pm_per_V": 3.95, "largest_d_with_pump_and_harmonic_polarised_alike_pm_per_V": 5.86, "light_polarised_for_that_d": "along c", "d_pm_per_V": {"d33": -5.86, "d32": 4.28, "d31": 3.64}, "refractive_indices_for_light_polarised": {"along a": 1.96, "along b": 1.957, "along c": 1.98}, "miller_ratio_pm_per_V": 0.168}, "structure": {"cell": {"a": 7.732, "b": 6.578, "c": 6.188}, "sites": [["Li", "2a", 0, 0.1467, 0], ["Li", "4b", 0.2435, 0.3162, 0.4904], ["P", "2a", 0, 0.8181, 0.4898], ["S", "2a", 0, 0.1117, 0.6001], ["S", "2a", 0, 0.8096, 0.1583], ["S", "4b", 0.2177, 0.6727, 0.5993]], "relaxed_in": "r²SCAN", "starting_structure": "a calculated one from the Materials Cloud three-dimensional crystals database, as copied in the data set Massive Atomic Diversity"}, "ground_state": {"method": "r²SCAN", "program": "dft", "energy_above_hull_meV_per_atom": 0, "magnetic_order": "none"}, "run_times": {"this_property": ["r²SCAN DFPT Raman tensors and χ⁽²⁾ with their ground state (16 atoms, 18 k-points, 48-point k-mesh for the density and further k-points of its own for the field's response): 76 s on 16 vCPUs (AMD EPYC)."]}}